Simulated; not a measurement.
{"formula": "SrSi7N10", "space_group": "Pc", "property": "doping limits", "method": {"name": "r²SCAN supercells of the charged native defects, at one k-point, corrected for their size, and set against HSE06's band edges", "program": "VASP 6.6.1, with our DFT code for the band edges and the permittivity, and pydefect 0.10.1 for the correction", "known_error": "Where two crystals' limits differed by 0.75 eV or more, the one with the lower value had reached the higher measured carrier density in 26 of 26 p-type pairs, mostly against three oxides, and 36 of 47 n-type ones, and in wide gaps the limits can be too hopeful by 0.7 eV or more."}, "notes": ["The limits are from vacancies of Sr, Si and N; interstitial Sr, Si and N; the antisites N on Sr, N on Si, Sr on N, Si on N and Si on Sr. Of the sites of Si and N, only three each were calculated. Net charges are in brackets, with any spin. With its electrons paired, each is taken at its usual charges, or, if it has none, at growing charges of both signs, up to one that is too great for it, and beyond 4 only as far as its ions' full charges lead. Unpaired electrons are tried where one of those states has a level for them. A listed state needn't be the defect's stable one anywhere in the gap, and at a high charge may include carriers that the host traps beside it. The supercell has 72 atoms, and its images lie 9.6 Å apart. There, at one mean-value k-point, away from Γ, VASP relaxed 184 defect structures with PBEsol, and then, with r²SCAN, each defect's best at each charge that it held. A relaxation stops, often at its first step in the second functional, once it is predicted to gain under 4 meV more in the first or 8 meV in the second, and that gain is counted. One that runs out of steps may have up to 50 meV left. The size correction (after Kumagai and Oba) uses a static permittivity of 9 to 25 by axis.", "A limit is the Fermi level at which the first of these native defects costs nothing, and says nothing of whether a dopant dissolves or is shallow.", "The remaining notes are on the crystal's structure and ground state.", "The gap in r²SCAN is typically 20 to 30% too narrow, by our tests."], "caution": "Some of these results are doubtful; see the notes after them.", "structure": {"cell": {"a": 6.835, "b": 6.729, "c": 9.61, "beta": 106.11}, "sites": [["Sr", "2a", 0.005, 0.0507, 0.0054], ["Si", "2a", 0.1015, 0.3761, 0.3556], ["Si", "2a", 0.2852, 0.3654, 0.6721], ["Si", "2a", 0.4121, 0.0258, 0.3372], ["Si", "2a", 0.467, 0.3708, 0.9773], ["Si", "2a", 0.5972, 0.0267, 0.649], ["Si", "2a", 0.6548, 0.3805, 0.2811], ["Si", "2a", 0.8419, 0.395, 0.5913], ["N", "2a", 0.0635, 0.3821, 0.532], ["N", "2a", 0.2037, 0.156, 0.3335], ["N", "2a", 0.2471, 0.416, 0.8405], ["N", "2a", 0.3827, 0.1317, 0.6879], ["N", "2a", 0.4524, 0.4619, 0.1411], ["N", "2a", 0.5043, 0.1175, 0.9931], ["N", "2a", 0.6319, 0.1298, 0.3006], ["N", "2a", 0.6644, 0.4986, 0.4406], ["N", "2a", 0.7952, 0.1659, 0.6437], ["N", "2a", 0.872, 0.422, 0.2263]], "relaxed_in": "r²SCAN", "starting_structure": "a calculated one from the Materials Project"}, "values": {"host_band_gap_eV": 5.32, "p_type_limit_above_valence_band_eV": null, "n_type_limit_below_conduction_band_eV": 1.01, "growth_for_these_limits": "the best for each doping"}, "ground_state": {"method": "r²SCAN", "program": "our DFT code", "energy_above_hull_meV_per_atom": 16, "magnetic_order": "none"}, "notes_on_the_results": {"notes": ["Aligned by the mean electrostatic potential, HSE06's valence-band top lies 0.64 eV below r²SCAN's, and its conduction-band bottom 0.11 eV above r²SCAN's, whose gap is 4.57 eV with the supercell's settings. The chemical potentials are bounded by the crystal's competing phases, calculated in our DFT code with r²SCAN at 0 K, and by N₂ at 1000 K and 1 bar, with free energies from CODATA and the NIST-JANAF tables. Any lower form of its own formula is ignored. These energies put the crystal 16 meV per atom above its competing phases of other formulas, which is within the functional's error, so it is taken as level with them, which narrows the chemical potentials' range or fixes them.", "p-type limit: not settled, since the whole cell rearranged around one form of Sr on N (5+), which might pin first. The structures that did settle put it at 0.80 eV or more, counted from the valence-band top into the gap. With the Fermi level at that value, interstitial Sr (2+) costs nothing. This is with chemical potentials, counted from the elements at 0 K, of −2.27 eV for Sr, −1.62 eV for Si and −1.03 eV for N, in equilibrium with N₂ gas at 1000 K and 1 bar, solid Si₃N₄ from the Materials Project and solid Sr₂Si₅N₈ from the Materials Project.", "In that growth, with the Fermi level at the valence-band top, the formation energies, in the order in which the donors would pin it, are −1.60 eV for interstitial Sr (2+), −1.78 eV for interstitial Si (4+), −1.31 eV for the N vacancy (3+), −0.66 eV for interstitial Si (3+, spin 1/2), −0.68 eV for Sr on N (4+, spin 1/2), −0.74 eV for Sr on N (5+), −0.24 eV for Sr on N (3+), −0.18 eV for Si on N (5+), 0.16 eV for the N vacancy (2+, spin 1/2), 0.89 eV for Si on N (4+, spin 1/2), 0.45 eV for the N vacancy (+), 1.62 eV for interstitial N (3+), 1.73 eV for Si on N (3+), 1.33 eV for interstitial N (2+, spin 1/2), 1.71 eV for Sr on N (2+, spin 1/2), 2.45 eV for Si on N (2+, spin 1/2), 2.95 eV for Si on Sr (2+), 2.39 eV for interstitial Sr (+, spin 1/2), 2.52 eV for interstitial N (+), 7.14 eV for N on Sr (2+, spin 1/2), 3.64 eV for Si on N (+), 4.04 eV for Si on Sr (+, spin 1/2), 4.43 eV for Sr on N (+), 7.37 eV for N on Si (+) and 7.60 eV for N on Sr (+). Where a defect costs more at a greater charge, by these energies it never takes that charge with the Fermi level in the gap. Interstitial Sr (2+) has 4 N at 2.31 to 2.80 Å and 1 Sr at 2.79 Å, and one Sr atom has moved 1.1 Å away from it.", "n-type limit: 1.01 eV, counted from the conduction-band bottom into the gap. With the Fermi level there, the Sr vacancy (2−) costs nothing. This is with chemical potentials, counted from the elements at 0 K, of −1.52 eV for Sr, −0.12 eV for Si and −2.15 eV for N, in equilibrium with solid Si₃N₄ from the Materials Project, solid Sr₂Si₅N₈ from the Materials Project and solid SrSi₆N₈ from the Materials Project.", "In that growth, with the Fermi level at the conduction-band bottom, the formation energies, in the order in which the acceptors would pin it, are −2.02 eV for the Sr vacancy (2−), −2.63 eV for the Si vacancy (4−), −0.71 eV for interstitial N (3−), −0.48 eV for the Si vacancy (3−, spin 1/2), −0.44 eV for the N vacancy (3−), −0.61 eV for N on Sr (5−), 0.02 eV for the N vacancy (2−, spin 1/2), 0.59 eV for N on Si (5−), 0.37 eV for Si on N (3−), 0.94 eV for N on Sr (4−, spin 1/2), 1.69 eV for N on Si (7−), 1.04 eV for N on Si (4−, spin 1/2), 0.82 eV for Si on N (2−, spin 1/2), 1.83 eV for N on Sr (3−), 1.31 eV for interstitial N (2−, spin 1/2), 0.89 eV for the N vacancy (−), 3.68 eV for Sr on N (4−, spin 1/2), 0.99 eV for Si on N (−), 3.00 eV for N on Si (3−, spin 1), 3.67 eV for Sr on N (3−), 3.12 eV for N on Sr (2−, spin 1/2), 1.92 eV for the Sr vacancy (−, spin 1/2), 5.01 eV for Sr on N (2−, spin 1/2), 5.52 eV for N on Si (2−, spin 1/2), 2.77 eV for interstitial N (−), 6.12 eV for Sr on N (−), 6.66 eV for N on Sr (−) and 7.62 eV for N on Si (−). Where a defect costs more at a greater charge, by these energies it never takes that charge with the Fermi level in the gap. For a lower form of N on Si (7−) there is only a rough estimate from PBEsol, by which it would pin the Fermi level later. Around the Sr vacancy (2−), its 6 nearest N (at first 2.65 to 3.15 Å away) move about 0.15 Å outwards.", "HSE06 often falls short in a gap this wide. DD-RSH-CAM, a hybrid whose exact exchange follows the crystal's screening in r²SCAN, puts the band edges 6.3 eV apart, by our DFT code and without spin–orbit coupling. With its edges in place of HSE06's, the same defects would give an n-type limit of 1.35 eV. In our tests on four oxides and nitrides, published n-type limits lay within about 0.2 eV of DD-RSH-CAM's, and three p-type ones between the two hybrids'.", "N on Sr (3+), N on Si (3+), N on Si (2+), Si on N (7+), Si on N (6+) and Si on Sr (3+) are left out, since each doesn't hold that charge here, and takes electrons from the valence band or from distant atoms. N on Si (6−) is left out, since it doesn't hold that charge here, and gives electrons to the conduction band or to distant atoms. Whether a defect holds a charge was tested only in PBEsol or r²SCAN, so a state that is left out might be held with the Fermi level between r²SCAN's band edge and HSE06's."]}, "run_times": {"this_property": ["Our DFT code, r²SCAN single point (36 atoms, 24 k-points): 22 s on 4 vCPUs (AMD EPYC).", "Our DFT code, HSE06 single point with band energies (36 atoms, 12 k-points, bands at 1 k-point): 1.8 min on 16 vCPUs (AMD EPYC).", "Our DFT code, r²SCAN single point with band energies (36 atoms, 48 k-points, bands at 4 k-points): 13 s on 16 vCPUs (AMD EPYC).", "Our DFT code, r²SCAN DFPT Γ-point phonons, permittivity and Born charges with their ground state (36 atoms, 24 k-points, further k-points of its own for the field's response): 1.7 min on 16 vCPUs (AMD EPYC).", "pydefect, finite-size charge corrections, 239 runs: 2 to 4 s each on 4 vCPUs (AMD EPYC), summing to 11 min.", "Our DFT code, r²SCAN DFPT permittivity and Born charges with their ground state (36 atoms, 24 k-points, further k-points of its own for the field's response): 27 s on 16 vCPUs (AMD EPYC).", "Our DFT code, RPA@r²SCAN dielectric matrix at one q-point with its ground state (36 atoms, 2 k-points, 1,771 empty bands, 150 eV screening cutoff): 76 s on 16 vCPUs (AMD EPYC).", "Our DFT code, DD-RSH-CAM single point (36 atoms, 12 k-points): 1.8 min on 16 vCPUs (AMD EPYC).", "Our DFT code, DD-RSH-CAM's screened stand-in single point with band energies (36 atoms, 12 k-points, bands at 1 k-point): 2.3 min on 16 vCPUs (AMD EPYC).", "Its runs, timed or not, include those on the perfect crystal, and any on an element, but not those behind its hull of competing phases."]}}